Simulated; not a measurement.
{"formula": "TiVS2", "space_group": "Pmma", "property": "relaxed structure and formation energy", "method": {"name": "r²SCAN", "program": "dft", "known_error": "On magnetic metals in our tests, it missed measured formation enthalpies by 0.08 eV per atom and volumes by 2% on average. Its competing phases and elements may have used any of our builds. Put on one zero, their energies agreed within 0.13 meV per atom in nine of ten, but about one magnetic run in fifty ended in another state."}, "notes": ["A learned potential took the relaxation's first steps, and DFT finished it. No distortion of lower symmetry was looked for, except any that an order of spins or orbitals brings, so the crystal may be unstable against one.", "The hull is built from a list of measured and predicted phases of these elements, in the same method. Most of those were relaxed by a learned potential and then loosely by DFT, which in a few left the potential's cell as it was.", "In our tests the cohesive energies of 22 transition metals missed by 0.4 eV per atom on average, and a compound carries its elements' errors in proportion.", "The states at the Fermi level are averaged over about 0.1 eV.", "A label such as S1 counts that element's sites, in the structure's order.", "The formation energy is relative to ω-Ti (lower in r²SCAN than its usual form), bcc V and orthorhombic S₈.", "Without a U, r²SCAN can turn an insulating sulfide or selenide with moments into a metal, as r²SCAN did GaV₄S₈ in our tests, though most such metals had no gap in HSE06 either.", "r²SCAN can give a metal moments that are too large, or that the real one lacks, and can choose the wrong order."], "structure": {"cell": {"a": 6.006, "b": 3.558, "c": 5.899}, "sites": [["Ti", "2a", 0, 0, 0], ["V", "2d", 0, 0.5, 0.5], ["S", "2e", 0.25, 0, 0.3431], ["S", "2f", 0.25, 0.5, 0.838]], "relaxed_in": "r²SCAN", "before_relaxation": {"source": "a calculated one from the Alexandria database", "space_group": "Pmc2_1", "cell": {"a": 3.319, "b": 5.845, "c": 5.97}, "sites": [["Ti", "2a", 0, 0.0579, 0], ["V", "2b", 0.5, 0.4425, 0.0236], ["S", "2a", 0, 0.3359, 0.289], ["S", "2b", 0.5, 0.1795, 0.7236]]}}, "values": {"formation_energy_eV_per_atom": -1.404, "energy_above_hull_meV_per_atom": 81, "cohesive_energy_eV_per_atom": 5.22, "band_gap_eV": 0.0, "states_at_fermi_level_per_eV_per_atom": 0.36, "unenhanced_sommerfeld_coefficient_mJ_per_K2_per_mol_of_atoms": 0.85, "density_g_per_cm3": 4.29, "volume_Å3_per_atom": 15.76, "magnetic_order": "antiferromagnetic", "kind_of_order_is_decided_in_this_method": true, "net_moment_μB_per_formula_unit": 0.0, "dimensions_of_bonding": 3, "is_polar": false, "nearest_neighbours_Å": {"V–S": 2.5, "Ti–S": 2.52}, "neighbours": {"Ti": "6 S at 2.52 Å and 2 Ti at 3.00 Å [TiS₆ octahedron]", "V": "6 S (2 at 2.50 and 4 at 2.51 Å) and 2 V at 3.00 Å [VS₆ octahedron, angles 86 to 94°]", "S1": "4 V at 2.51 Å and 2 Ti at 2.52 Å", "S2": "2 V at 2.50 Å and 4 Ti at 2.52 Å"}, "shortest_distances_of_other_pairs_Å": {"Ti–V": 3.44}, "lowest_mixture_of_other_formulas": [{"formula": "TiS", "space_group": "P-6m2", "share_of_atoms": 0.5, "formation_energy_eV_per_atom": -1.651, "structure_is_from": "the Materials Project"}, {"formula": "VS", "space_group": "P6_3/mmc", "share_of_atoms": 0.5, "formation_energy_eV_per_atom": -1.319, "structure_is_from": "the Materials Project"}], "energy_above_that_mixture_meV_per_atom": 81}, "notes_on_the_results": {"notes": ["The crystal's relaxation began in space group Pmc2_1 with 8 atoms in the primitive cell, and ended within 0.03 Å of the higher symmetry of space group Pmma.", "Through its 6 S, Ti shares faces with 2 Ti, edges with 2 Ti and 4 V, and corners with 4 Ti (Ti–S–Ti 135°) and 8 V. Through its 6 S, V shares faces with 2 V, edges with 4 Ti and 2 V, and corners with 8 Ti and 4 V (V–S–V 137°).", "Another structure of this formula, one from the Materials Project in space group Pmc2_1, is level with the crystal, and has nearly the same volume."]}, "run_times": {"relaxation_and_ground_state": ["The learned potential PET-OMat, first guess at the structure, which DFT may not use (8 atoms): 6 s on 4 vCPUs (AMD EPYC).", "r²SCAN single point, 2 runs (8 atoms, spin-polarised): 35 s (90 k-points) and 54 s (400 k-points, light settings) on 4 vCPUs (AMD EPYC).", "r²SCAN relaxation, 13 runs: from 13 s (8 atoms, 320 k-points, 8 steps) to 73 s (16 atoms, 160 k-points, spin-polarised, 9 steps) on 16 vCPUs (AMD EPYC), summing to 7.7 min.", "r²SCAN single point, 9 runs (8 atoms, light settings): from 12 s (360 k-points) to 31 s (432 k-points, spin-polarised) on 4 vCPUs (AMD EPYC), summing to 3.7 min.", "r²SCAN single point, 24 runs (spin-polarised, light settings): from 9 s (8 atoms, 360 k-points) to 26 s (16 atoms, 192 k-points) on 16 vCPUs (AMD EPYC), summing to 5.8 min.", "r²SCAN single point with band energies (8 atoms, 672 k-points, bands at 476 k-points, spin-polarised): 25 s on 16 vCPUs (AMD EPYC).", "Together these used 4.1 vCPU-hours."]}}